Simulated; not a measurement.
{"formula": "RbEuZnS3", "space_group": "Cmcm", "property": "magnetic ground state among collinear orders", "method": {"name": "r²SCAN+rVV10", "program": "dft", "known_error": "On compounds whose moments are Eu's in our tests, it told rightly whether a magnet has a net moment or is an antiferromagnet in 40 of 65, gave a net moment to 25 of the 51 antiferromagnets, and gave moments to all 6 that have no magnetic order. Its competing phases and elements may have used any of our builds. Put on one zero, their energies agreed within 0.13 meV per atom in nine of ten, but about one magnetic run in fifty ended in another state."}, "notes": ["The moments are spins alone, and a site's is that within a sphere whose radius is about 0.4 of its atom's shortest bond.", "A label such as S1 counts that element's sites, in the structure's order.", "The polarisation is averaged over about 0.1 eV.", "r²SCAN can make the volume of a compound of divalent Eu 5% too small. It also binds trivalent Eu too weakly, by about 0.6 eV for each Eu atom beyond its usual error, in our test against measurement."], "caution": "Some of these results are doubtful; see the notes after them.", "values": {"magnetic_order": "ferromagnetic", "kind_of_order_is_decided_in_this_method": false, "net_moment_μB_per_formula_unit": 6.0, "magnetisation_T": 0.45, "site_moments_μB": {"Eu": 6.31, "S1": -0.05, "S2": -0.12}, "spin_polarisation_at_fermi_level_percent": 100, "whole_band_gap_of_the_insulating_spin_eV": 3.42, "list_of_orders": [{"order": "parallel spins", "energy_meV_per_magnetic_atom": 0}, {"order": "spins opposed in none of the Eu–Eu pairs at 4.05 Å, none at 5.41 Å and all at 7.43 Å", "energy_meV_per_magnetic_atom": 0.1}, {"order": "spins opposed in none of the Eu–Eu pairs at 4.05 Å, half at 5.41 Å and none at 7.43 Å", "energy_meV_per_magnetic_atom": 3.2}, {"order": "spins opposed in none of the Eu–Eu pairs at 4.05 Å, half at 5.41 Å and all at 7.43 Å", "energy_meV_per_magnetic_atom": 3.3}, {"order": "spins opposed in none of the Eu–Eu pairs at 4.05 Å, all at 5.41 Å and none at 7.43 Å", "energy_meV_per_magnetic_atom": 6.7}]}, "structure": {"cell": {"a": 4.054, "b": 14.303, "c": 10.824}, "sites": [["Rb", "4c", 0, 0.2597, 0.25], ["Eu", "4a", 0, 0, 0], ["Zn", "4c", 0, 0.5392, 0.25], ["S", "4c", 0, 0.9445, 0.25], ["S", "8f", 0, 0.3769, 0.5685]], "relaxed_in": "r²SCAN+rVV10", "starting_structure": "a calculated one from the Alexandria database"}, "ground_state": {"method": "r²SCAN+rVV10", "program": "dft", "energy_above_hull_meV_per_atom": 38}, "notes_on_the_results": {"notes": ["By their coarse meshes of k-points, the list's energies can be several meV off.", "Its Eu has a moment of about 6 μB, which marks it as trivalent, or nearly so. The real trivalent ion has no moment in its ground state, since its orbital moment, which is left out here, cancels its spin. r²SCAN+rVV10 also puts its one empty majority-spin 4f level at or just above the Fermi level, which closes any real gap or makes it far too narrow.", "The magnetic order is undecided, since the lowest states are too close to rank with confidence. One of them has opposed spins and no net moment, and the values are for another. The pairs that S bridges at over 140° are Eu–S–Eu at 5.41 Å (147°).", "This is the lowest state found from ten collinear starts. The list's distances and energies, per Eu, are from rougher runs with fewer k-points, on the structure relaxed from parallel spins. With the full k-points, and relaxed only where that promised a gain, the best other state lies 0.2 meV per Eu higher. The list leaves out further states, from +7.0 up.", "It is a half-metal, with its gap in the minority spin. r²SCAN puts europium's filled 4f states too high, which often closes a gap, and then makes its magnetic order and spin polarisation unreliable. In that functional the crystal's electrons nearly fill whole bands, so the real one may well be a semiconductor.", "r²SCAN+rVV10 can choose the wrong magnetic order in a metal."]}}